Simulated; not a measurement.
{"fragment": "SiH3", "formula": "SiH3", "covered_by": "Br*, 8 in the cell, or 6.4 a nm²", "face": "tetragonal WSi₂(112)", "about": "Part of a network of reactions for the thermal atomic layer deposition of WSi2 on itself. The slab was cut from the crystal at rev-vdW-DF2's lattice (a = 3.226, c = 7.858 Å), and is 8.4 Å thick, with its lowest 57% of atoms held and Si outermost. In rev-vdW-DF2 it had the lowest surface energy of 19 endings of 9 low-index faces that aren't polar, each in its smallest cell, at chemical potentials midway between those of the film's equilibria with its two neighbouring solids. In rev-vdW-DF2's tests of this slab with Cl, CO and an adatom, a finer k-mesh than the energies' moved an energy of adsorption by up to 0.005 eV (0.3%), a wider cell (where the site was the same) by 0.04 eV (2.4%), and more held layers by 0.09 eV (5.5%), where the percentages are of those energies' mean size. Its outer atoms shift off their symmetric places, in patterns that lie within 0.02 eV a cell of one another. The film is taken to be this form of the crystal, though it may grow in another, or be amorphous.", "method": "Plane-wave PAW DFT in our DFT code. rev-vdW-DF2 made the structures and vibrations, from starts that learned potentials proposed, and r²SCAN+rVV10, optB88-vdW and RPBE are single points on those structures. optB88-vdW is close kin to rev-vdW-DF2, so their agreement shows little. RPBE has no dispersion, so it binds large fragments too weakly, to the slab and to each other. A star marks what is adsorbed. Energies are electronic, with no zero-point energy unless they say so. PET-MAD ran with D3 dispersion. The slab is W24Si60, with its lowest 48 atoms held, in a cell of 1.24 nm² by 25 Å, with a dipole correction. Its k-mesh is 2×2 shifted for structures and 3×3 for energies, which are extrapolated from a Gaussian smearing of 0.2 eV. Each energy had a search for lower electronic states. rev-vdW-DF2's also tested for a magnet, and the other methods have spin only where it found one. In a bond or a structure the slab's atoms are marked (s) and the layer's (l), and z is from the slab's highest atom under the layer alone. Atoms count as bonded within 1.22 times the sum of their covalent radii plus 0.1 Å, and hollows of different stacking aren't told apart. Wavenumbers are with the slab held still, so by the reduced mass the stretch of a bond to one of its atoms is too low, by up to about half where that atom is much the lighter. The layer is held still too, so the stretch of a heavy atom's bond to one of its light atoms can be several times too low. The layer's copies are spectators, and whatever the equation names is added to them. Every structure has that same count, which stay whole on the slab but are arranged anew, and its energy is taken against the layer alone, as its own search arranged it, which needn't be the lowest way. What is added can squeeze the spectators into the rest of a small cell, which can cost more than on a wide face at this coverage. Only a metal atom that is added, bare or in a complex, may bond to spectators, and not if one of its ligands is their like. Any other bond to one counts as another species, and so as another step. Whether such a layer would form, or last at a process's temperature, isn't tested here.", "the_layer_alone_in_rev-vdW-DF2": {"copies_by_their_bonds": {"Br to 1 Si": 6, "Br to 1 Si and 1 W": 2}, "it_rebuilds_the_face": "It moves atoms of the slab by up to about 0.9 Å."}, "known_errors": ["Against 9 binding energies of H, O and small molecules on Ru, Rh and Ir, derived from measurements, the mean absolute error was 0.33 eV (29% of the mean size) in rev-vdW-DF2, 0.49 (43%) in r²SCAN+rVV10, 0.33 (29%) in optB88-vdW and 0.29 (25%) in RPBE. In rev-vdW-DF2, all of them were too strong. RPBE's error is mostly that of NH₃ and two alkanes, which it binds too weakly or not at all. In rev-vdW-DF2, 7 differences between them of over 0.2 eV (0.61 on average) were 25% off, and 100% had the right sign. So rev-vdW-DF2 missed our pass mark (0.2 eV and 25%, with differences under 50% off and 85% right in sign). Trends between faces are barely tested. No measured case had a halogen, a precursor or a large ligand, or was on Mo or a compound.", "That check is of clean faces. Among spectators only two values were checked, water's binding among O on Ru and CO's barrier to burning among O on Rh (with 0.44 of a layer, against the measured 0.5), and the mean absolute error was 0.18 eV (20% of the mean size) in rev-vdW-DF2, 0.33 (37%) in r²SCAN+rVV10, 0.18 (21%) in optB88-vdW and 0.27 (30%) in RPBE. These are too few for a pass.", "A lower arrangement may exist. A fragment that is no step's reactant has seldom had such a start.", "Of 161 random states and tops on covered faces, a search twice as long from another seed found one lower by over 0.1 eV for 29 (18%), by 1.12 eV at most, and only a higher one for 25. It found one for 1 of the 2 that had none.", "In 14 random cases with no spin in the narrower cells, VASP's r²SCAN+rVV10 gave the saddles' heights over their two ends within 0.008 eV of this program's on average (1.0% of their mean size), and 0.04 eV at worst."], "search": "The learned potential PET-MAD relaxed 124 starts, and then 64 changes to the lowest. Some were set aside, as it bonded to a spectator (31 starts); a spectator rose out of contact with the slab (3 starts); it broke up (2 starts); one of the slab's atoms left its site (1 start). Another learned potential relaxed the lowest again. DFT relaxed 4 of the proposed structures.", "reaction": "SiH4(g) → SiH3* + 0.5 H2(g)", "its_energy_eV": {"covered": {"rev-vdW-DF2": -0.45, "r²SCAN+rVV10": -0.53, "optB88-vdW": -0.41, "RPBE": 0.45, "range": "0.98 eV, 213% of their mean size (0.12 eV without RPBE)", "signs": "differ, but only by RPBE's"}, "clean": {"rev-vdW-DF2": -0.83, "r²SCAN+rVV10": -0.9, "optB88-vdW": -0.84, "RPBE": -0.55}}, "rise_from_the_clean_face_eV": {"rev-vdW-DF2": 0.38, "r²SCAN+rVV10": 0.38, "optB88-vdW": 0.43, "RPBE": 1.0, "range": "0.62 eV, 113% of their mean size (0.05 eV without RPBE)", "signs": "agree"}, "in_rev-vdW-DF2": {"bonded": "Si to 3 Si and 1 W; H to 1 Si", "bonded_on_the_clean_face": "Si to 1 Si", "bonds_to_the_slab_Å": {"Si1–W(s)": [2.55], "Si1–Si(s)": [2.7, 2.88, 2.9], "H2–Si(s)": [1.67]}, "own_bonds_Å": {"Si1–H2": 1.68, "Si1–H3": 1.5, "Si1–H4": 1.5}, "bader_charge_e": -0.25, "bader_charges_e": {"Si1": 1.67, "H2": -0.69, "H3": -0.62, "H4": -0.62}, "work_function_eV": {"the_layer_alone": 5.37, "with_it": 5.27}, "wavenumbers_cm-1": "166 194 278 526 557 593 838 938 1186 1433 2086 2108", "to_the_nearest_spectators_Å": ["H2–Br(l) 2.88", "H2–Br(l) 3.17", "Si1–Br(l) 3.25"], "structure_Å": "Si1 0.00 0.00 1.09; H2 1.11 1.27 1.13; H3 -1.04 0.73 1.88; H4 0.77 -0.83 2.07; W(s) -0.21 -0.68 -1.36; Si(s) -0.97 1.71 -0.77; Si(s) 2.11 -1.07 -0.59; Si(s) 2.61 1.04 0.44; Br(l) 3.63 0.78 2.44; Br(l) 1.58 4.20 2.25; Br(l) -1.79 -2.48 2.19"}, "doubts": ["Some of these results are doubtful; see the notes after them."], "notes_on_the_results": {"doubts": ["SiH3*, with the layer, moves an atom of the slab by about 1.2 Å, so it doesn't simply lie on the face as that was cut.", "In rev-vdW-DF2 2 of 3 starts of SiH3* on the clean face didn't stay as they were. The lowest of those became SiH2* + H*, 0.44 eV below the given state, which may be short-lived."]}, "run_times": ["a search for a fragment's layers with the learned potential PET-MAD (100 atoms): 1,198 s on 16 vCPUs (AMD EPYC).", "anneals by molecular dynamics, and relaxations with a learned potential, and not DFT (92 atoms): 98 s on one shared H100.", "relaxations with a learned potential, and not DFT, 2 runs (92 to 96 atoms): 1 to 2 s each on one shared H100.", "rev-vdW-DF2 relaxation of a slab in our DFT code, 9 runs (92 to 96 atoms): 66 to 355 s each on 16 vCPUs (AMD EPYC, Intel Xeon).", "rev-vdW-DF2 single point on a slab in our DFT code, with a search for lower electronic states, 4 runs (92 to 96 atoms): 27 to 284 s each on 16 vCPUs (AMD EPYC, Intel Xeon).", "a search for a fragment's poses with the learned potential PET-MAD (88 atoms): 167 s on 16 vCPUs (AMD EPYC).", "a search for a fragment's poses among spectators with the learned potential PET-MAD (96 atoms): 444 s on 16 vCPUs (AMD EPYC).", "r²SCAN+rVV10 single point on a slab in our DFT code, with a search for lower electronic states, 2 runs (92 to 96 atoms): 150 to 189 s each on 16 vCPUs (AMD EPYC, Intel Xeon).", "optB88-vdW single point on a slab in our DFT code, with a search for lower electronic states, 2 runs (92 to 96 atoms): 45 to 230 s each on 16 vCPUs (AMD EPYC, Intel Xeon).", "RPBE single point on a slab in our DFT code, with a search for lower electronic states, 2 runs (92 to 96 atoms): 27 to 48 s each on 16 vCPUs (AMD EPYC).", "rev-vdW-DF2 force constants of an adsorbate by finite differences in our DFT code (96 atoms): 279 s on 16 vCPUs (AMD EPYC)."]}